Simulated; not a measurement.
{"formula": "Y3Pt2CuIn3", "space_group": "P-62m", "property": "electric field gradients and quadrupole couplings", "method": {"name": "r²SCAN", "program": "dft", "known_error": "These runs use's own PAW data, which differ from the ground state's."}, "notes": ["The gradients are for atoms at rest. Vzz is the tensor's principal value of largest size. A coupling is the size of eQVzz/h, for the isotope's tabulated quadrupole moment Q (Stone, IAEA, INDC(NDS)-0833, 2021).", "Spin–orbit coupling is left out, which can move the gradients at and beside Pt and In. In our tests it moved some heavy elements' by next to nothing, and Bi's in Bi₂Se₃ by over half.", "We haven't compared a gradient at Pt with measurement, so the known error doesn't cover it."], "caution": "Some of these results are doubtful; see the notes after them.", "values": {"sites": {"Y": {"Vzz_1e21_V_per_m2": 5.4, "asymmetry": 0.07}, "Pt": {"Vzz_1e21_V_per_m2": 38.4, "asymmetry": 0.0, "Vzz_axis": "along c"}, "Cu": {"Vzz_1e21_V_per_m2": 3.09, "asymmetry": 0.0, "isotope": "63Cu", "quadrupole_coupling_size_MHz": 16.4, "highest_NQR_line_MHz": 8.21}, "In": {"Vzz_1e21_V_per_m2": -7.2, "asymmetry": 0.39, "isotope": "115In", "quadrupole_coupling_size_MHz": 134, "highest_NQR_line_MHz": 22.1}}}, "structure": {"cell": {"a": 7.653, "c": 3.777}, "sites": [["Y", "3f", 0.4127, 0, 0], ["Pt", "2d", "1/3", "2/3", 0.5], ["Cu", "1a", 0, 0, 0], ["In", "3g", 0.7492, 0, 0.5]], "relaxed_in": "r²SCAN", "starting_structure": "a guess, made by putting other elements into another crystal's structure, and relaxing or resizing it with learned potentials"}, "ground_state": {"method": "r²SCAN", "program": "dft", "energy_above_hull_meV_per_atom": 0, "magnetic_order": "none"}, "notes_on_the_results": {"notes": ["By Löwdin's projections in the DFT code, Pt's d orbitals hold 9.04 electrons, and dxy + dx²−y² − (dxz + dyz)/2 − dz² is −0.01, with z along the axis of Vzz. These counts move charge from anions to cations, so they compare only between sites with like neighbours, and to about 0.03 electron. A positive imbalance makes Vzz more positive, but uneven p orbitals, which aren't counted, often outweigh it.", "The gradient at Pt is what is left of large parts that cancel.", "At Y, Cu and In, a coarser mesh of k-points may change the gradient by up to a quarter, or by 0.04 × 10²¹ V/m² where it is small."]}, "run_times": {"this_property": ["r²SCAN single point with electric field gradients (9 atoms, 2,662 k-points): 3.4 min on 4 vCPUs (Intel Xeon).", "r²SCAN single point with electric field gradients on a coarser k-mesh as a check (9 atoms, 1,377 k-points): 69 s on 4 vCPUs (Intel Xeon).", "r²SCAN single point (9 atoms, 637 k-points): 29 s on 4 vCPUs (AMD EPYC).", "Together these used 20 vCPU-minutes."]}}